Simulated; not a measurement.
{"formula": "GaSb", "space_group": "F-43m", "property": "a first look at the phonon spectrum and its stability", "method": {"name": "harmonic phonons in a learned potential, starting from the crystal as relaxed in r²SCAN+rVV10", "program": "the learned potential PET-OMAD", "settings": {"potential": "PET-OMAD"}, "run_in": "PET-OMAD", "by_quantity": ["standard entropy: PET-OMAD, harmonic, on a structure that the potential relaxed and DFT didn't, at 298 K", "heat capacity: PET-OMAD, harmonic, at constant volume, on a structure that the potential relaxed and DFT didn't, at 298 K", "highest phonon at Γ without LO–TO splitting: PET-OMAD, harmonic, on a structure that the potential relaxed and DFT didn't"], "in_general": "The potential, and not DFT, relaxes the crystal. Force constants come from moving each atom in a supercell. A potential has no electric fields or spins, so the LO–TO splitting is missing. In PET-MAD, 14 of 217 non-magnetic crystals known at room temperature have imaginary modes, and nine in ten of the stable ones' entropies lie within 8% of measured ones (CRC Handbook; Robie and Hemingway, 1995). The potential gives the forces, and no DFT is run. Our own scripts relax the crystal, and find the force constants and frequencies at the calculated wavevectors. phonopy interpolates, and the scripts sum over its modes."}, "notes": ["Dispersion: every mode's frequency in cm⁻¹ along three lines from Γ, in the reciprocal axes of the conventional cell, up to the wave that doubles the primitive cell. A point with * is interpolated."], "values": {"has_no_imaginary_phonon_by_a_learned_potential": true, "lowest_optical_phonon_at_Γ_(negative_if_imaginary)_by_a_learned_potential_in_cm⁻¹": 214, "highest_phonon_at_Γ_without_the_LO_shift_by_a_learned_potential_in_cm⁻¹": 214, "lowest_phonon_among_the_waves_that_double_the_cell_(negative_if_imaginary)_by_a_learned_potential_in_cm⁻¹": 40, "most_imaginary_phonon_(negative_or_0_if_there_is_none)_by_a_learned_potential_in_cm⁻¹": 0, "top_of_the_phonon_spectrum_by_a_learned_potential_in_cm⁻¹": 218, "mean_phonon_frequency_by_a_learned_potential_in_cm⁻¹": 139, "ratio_of_the_lowest_phonon_gap's_upper_edge_to_its_lower_(1_if_there_is_no_gap)_by_a_learned_potential": 1.11, "zero-point_energy_by_a_learned_potential_in_meV_per_atom": 25.9, "vibrational_entropy_at_298_K_by_a_learned_potential_in_J/(K·mol_of_atoms)": 39.4, "harmonic_heat_capacity_at_298_K_by_a_learned_potential_in_J/(K·mol_of_atoms)": 23.8}, "structure": {"cell": {"a": 6.104}, "sites": [["Ga", "4a", 0, 0, 0], ["Sb", "4c", 0.25, 0.25, 0.25]], "relaxed_in": "r²SCAN+rVV10", "starting_structure": "a calculated one from the Materials Project"}, "notes_on_the_results": {"notes": ["Harmonic phonons in the learned potential PET-OMAD, which learned PBEsol, from moving each atom in a supercell at least 21 Å across. The potential itself relaxed the crystal, to 28.50 Å³ per atom, and every value here is for that structure, which DFT didn't relax. The potential has no electric fields, so a polar insulator's LO–TO splitting is missing, and the top of its spectrum may be too low.", "Stability: no mode is imaginary at the wavevectors that were calculated, and the interpolation finds none between them, though it can miss a weak instability to a uniform strain.", "At Γ the optical modes are at 214 (×3) cm⁻¹. The whole spectrum's top is 218 cm⁻¹.", "On the zone's boundary, where a wave doubles the cell, the lowest mode at each point is 40 cm⁻¹ at L and 52 cm⁻¹ at X. The softest has 61% of its kinetic energy on Sb and 39% on Ga, and moves the atoms mostly across the wavevector.", "Branches, with each element's share of their kinetic energy: 3 from 0 to 157 cm⁻¹ (65% Sb, 35% Ga); 3 from 174 to 218 cm⁻¹ (65% Ga, 35% Sb). The gap between them is 17 cm⁻¹ wide, and the frequency of its upper edge is 1.11 times that of its lower edge.", "The mean frequency is 139 cm⁻¹. By element it is 154 for Ga and 125 for Sb. At 298 K the root-mean-square displacement along one axis is 0.117 Å for Ga and 0.106 Å for Sb.", "The zero-point energy is 25.9 meV per atom, and the vibrational free energy, with it, is −41 meV per atom at 298 K, −194 at 600 K and −456 at 1000 K. At 298 K the entropy is 39.4 and the heat capacity at constant volume 23.8 J/(K·mol of atoms), which is 96% of 3R. These leave out anharmonicity, thermal expansion and any part of the electrons or spins.", "Along (ζ, 0, 0), ζ = 0: 0 (×3), 214 (×3); ζ = 1/4*: 32 (×2), 48, 210 (×2), 217; ζ = 1/2: 48 (×2), 95, 202 (×2), 217; ζ = 3/4*: 51 (×2), 136, 200 (×2), 206; ζ = 1: 52 (×2), 157, 197, 200 (×2).", "Along (ζ, ζ, 0), ζ = 0: as above; ζ = 1/4: 31, 44, 70, 206, 210, 216; ζ = 1/2: 49, 71, 118, 188, 203, 211; ζ = 3/4: 53, 74, 144, 180, 200, 208; ζ = 1: 52 (×2), 157, 197, 200 (×2).", "Along (ζ, ζ, ζ), ζ = 0: as above; ζ = 1/8*: 23 (×2), 47, 212 (×2), 215; ζ = 1/4*: 35 (×2), 92, 209 (×2), 211; ζ = 3/8*: 39 (×2), 131, 200, 207 (×2); ζ = 1/2: 40 (×2), 150, 192, 207 (×2)."]}, "run_times": {"this_calculation": ["The learned potential PET-OMAD, relaxation, and finite-displacement phonons in a supercell (256 atoms, 12 displacements): 16 s on 4 vCPUs (AMD EPYC).", "phonopy, phonon spectrum and thermal properties from given force constants (2 atoms): 2 s on 4 vCPUs (AMD EPYC).", "phonopy, phonon dispersion from given force constants (2 atoms): 2 s on 4 vCPUs (AMD EPYC).", "Together these used 80 vCPU-seconds."]}}